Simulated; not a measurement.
{"formula": "CaZr5N6", "space_group": "C2/m", "property": "orbital make-up of the electronic states", "method": {"name": "r²SCAN, with Löwdin's projections of the states", "program": "our DFT code", "known_error": "In our tests on 61 crystals, our DFT code and VASP agreed within 0.05 eV on a centre and 1 point on a share nine times in ten, but another choice of orbitals often changes a share by 10 to 60% of itself, and typically moves a centre by 0.1 eV, or by 0.3 for an early metal's d and 0.7 for a metal's p."}, "notes": ["Our DFT code projects the states on free atoms' orbitals, made orthogonal by Löwdin's method, and our own script averages over energy, so counts and shares are approximate.", "A shell's centre is the mean energy of the middle 80% of its filled states, over all its element's atoms, and its marks are the means around their 10% and 90% points. Its count includes its share of the bonds, so a formally empty shell has one too.", "What a shell has below the lowest energy that is counted, as in the 2s bands of N, O and F, is left out, so its count can be short.", "Energies are from the Fermi level, and states are counted down to −12 eV. A shell may have gaps between its marks, so its centre is a mean and needn't be a level. Weight in a distant band can pull a mark far out, and the centre too.", "Densities of states are of both spins, and are converged to about 5%, except beside narrow peaks and in dips. Those at the Fermi level are averaged over about 0.1 eV, so beside a steep edge they take in its tail.", "The rest of the states lies in shells that aren't named, such as most elements' outer s, or in no orbital, as between the atoms. Most metals' empty p shells aren't projected on, so their neighbours' counts and shares take in part of that weight.", "The empty d shell of Ca is projected on for the shares, and not for the counts.", "The d shell of Ca is wide enough to take in part of the neighbours' states, so its weight at the Fermi level can be too high."], "structure": {"cell": {"a": 5.659, "b": 9.785, "c": 5.662, "beta": 109.54}, "sites": [["Ca", "2a", 0, 0, 0], ["Zr", "2d", 0, 0.5, 0.5], ["Zr", "4g", 0, 0.3344, 0], ["Zr", "4h", 0, 0.1638, 0.5], ["N", "4i", 0.2577, 0, 0.7471], ["N", "8j", 0.2423, 0.3288, 0.7409]], "relaxed_in": "r²SCAN", "starting_structure": "a calculated one from the Alexandria database"}, "values": {"filled_shells": {"Zr 4d": {"electrons_per_atom": 2.4, "centre_eV": -4.2, "lower_mark_eV": -6.3, "upper_mark_eV": -0.6}, "N 2p": {"electrons_per_atom": 4.2, "centre_eV": -4.79, "lower_mark_eV": -6.2, "upper_mark_eV": -3.4}}, "states_at_the_fermi_level_per_eV_per_atom": 0.26, "mean_states_per_eV_per_atom_in_ranges_from_the_fermi_level": {"−1.5 to 0 eV": 0.19, "−0.3 to 0 eV": 0.25, "0 to 0.3 eV": 0.27, "0 to 1.5 eV": 0.35}, "shares_at_the_fermi_level_percent": {"Zr 4d": 75, "N 2p": 19, "Ca 3d": 3, "the rest": 3}, "states_at_the_fermi_level_per_eV_per_atom_of_its_element": {"Ca 3d": 0.093, "Zr 4d": 0.47, "N 2p": 0.097}}, "ground_state": {"method": "r²SCAN", "program": "our DFT code", "energy_above_hull_meV_per_atom": 14, "magnetic_order": "none"}, "notes_on_the_results": {"notes": ["Within 1.5 eV of the Fermi level the density of states, per eV and atom and averaged over about 0.1 eV, is highest (0.42) at +1.00 eV. Within 1.5 eV of the Fermi level it is lowest (0.099) at the lower end of that range."]}, "run_times": {"this_property": ["Our DFT code, r²SCAN single point with density of states, 2 runs (12 atoms, 448 k-points, 2,352-point k-mesh for the density of states): 35 to 38 s each on 16 vCPUs (AMD EPYC).", "Of these, the runs added for the analysis of the shells (methods run: r²SCAN) used 10 vCPU-minutes.", "Of these, the runs added for the analysis of the Fermi level (methods run: r²SCAN) used 9.3 vCPU-minutes.", "A calculation may also rest on runs that weren't added for it."]}}